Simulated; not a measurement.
{"formula": "Hg3PuO2F6", "space_group": "Cmmm", "property": "magnetic ground state among collinear orders", "method": {"name": "r²SCAN+rVV10", "program": "dft", "known_error": "On compounds of Ce, Yb and the actinides in our tests, it told rightly whether a magnet has a net moment or is an antiferromagnet in 29 of 41, and gave moments to 30 of 43 that have no magnetic order."}, "notes": ["The moments are spins alone, and a site's is that within a sphere whose radius is about 0.4 of its atom's shortest bond.", "The values with spin–orbit coupling rest on a further run, with no atom moved and the spins started along c. All the others leave it out. A small change in an actinide's spin doesn't show that the coupling matters little.", "A partly filled 5f shell has several states in r²SCAN, and a calculation can end in one that is up to 0.1 eV per atom above the lowest, with another gap and another ranking of the magnetic orders.", "The moments on plutonium are the spins alone, without the orbital moment, which opposes the spin and is usually as large or larger. The real moments on plutonium, and their order, may be quite different, or they may vanish.", "r²SCAN puts the filled 5f levels of plutonium too high and the empty ones too low, so the real gap may be much wider than r²SCAN's, as it was by 1.5 to 2 eV in our tests of three dioxides.", "With spin–orbit coupling a gap in r²SCAN+rVV10 is usually too narrow, so it needn't be nearer the real one than the gap without."], "caution": "Some of these results are doubtful; see the notes after them.", "values": {"magnetic_order": "ferromagnetic", "kind_of_order_is_decided_in_this_method": false, "net_moment_μB_per_formula_unit": 4.0, "magnetisation_T": 0.26, "site_moments_μB": {"Pu": 3.5}, "with_spin_orbit": {"sizes_of_spin_moments_μB": {"Pu": 3.35}, "net_spin_moment_μB_per_formula_unit": 3.86}, "without_it_on_the_same_k_points": {"sizes_of_spin_moments_μB": {"Pu": 3.5}, "net_spin_moment_μB_per_formula_unit": 4.0}, "list_of_orders": [{"order": "parallel spins", "energy_meV_per_magnetic_atom": 0}, {"order": "spins opposed in none of the Pu–Pu pairs at 4.11 Å and half at 7.08 Å", "energy_meV_per_magnetic_atom": 0.0}, {"order": "spins opposed in none of the Pu–Pu pairs at 4.11 Å and all at 7.08 Å", "energy_meV_per_magnetic_atom": 0.2}, {"order": "spins opposed in all of the Pu–Pu pairs at 4.11 Å and none at 7.08 Å", "energy_meV_per_magnetic_atom": 0.6}]}, "structure": {"cell": {"a": 7.302, "b": 12.142, "c": 4.108}, "sites": [["Hg", "2a", 0, 0, 0], ["Hg", "4e", 0.25, 0.25, 0], ["Pu", "2c", 0.5, 0, 0.5], ["O", "4i", 0, 0.1655, 0], ["F", "4i", 0, 0.4028, 0], ["F", "8q", 0.2257, 0.3845, 0.5]], "relaxed_in": "r²SCAN+rVV10", "starting_structure": "a calculated one from the Alexandria database"}, "ground_state": {"method": "r²SCAN+rVV10", "program": "dft", "energy_above_hull_meV_per_atom": 0}, "notes_on_the_results": {"notes": ["By their coarse meshes of k-points, the list's energies can be several meV off.", "The lowest orders that were compared lie within 1 meV per magnetic atom of each other, so in this method the crystal would order only below about 10 K, if at all, unless other pairs of spins couple more strongly.", "The crystal's relaxation began in space group C2/m with 12 atoms in the primitive cell, and ended within 0.03 Å of the higher symmetry of space group Cmmm.", "The crystal's strongest bonds, judged by their lengths, formed layers before its relaxation, and now form a three-dimensional network.", "The magnetic order is undecided, since the lowest states are too close to rank with confidence. One of them has opposed spins and no net moment, and the values are for another.", "This is the lowest state found from 11 collinear starts. The list's distances and energies, per Pu, are from rougher runs with fewer k-points, on the structure relaxed from parallel spins. With the two compared states relaxed and with the full k-points, the best other state lies within 0.1 meV per Pu of it. The list leaves out further states, from +0.6 up."]}}